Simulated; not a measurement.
{"formula": "Eu3S4", "space_group": "I-43d", "property": "relaxed structure and ground state", "method": {"name": "r²SCAN+D4", "program": "dft", "in_general": "The crystal is relaxed with density functional theory in a plane-wave PAW code, using r²SCAN+D4, with spin. That is r²SCAN, a meta-GGA functional, with the D4 correction for dispersion forces. DFT starts from a learned potential's guess (PET-MAD or PET-OMat) where that lies near the starting structure, and from the starting structure too where the guess goes far. A few collinear magnetic orders are tried wherever a moment survives, and the relaxation keeps the starting symmetry unless such an order lowers it. All this is at 0 K, for perfectly ordered crystals, without zero-point energy, spin–orbit coupling or a Hubbard U. D4 adds an attraction between pairs of atoms, whose strength goes by their elements, their numbers of neighbours and their estimated charges, and a term for triples. For many elements the pairs' strength can change abruptly with the number of neighbours, which put steps of up to 40 meV per atom in the energies of their measured crystals as we scaled the cells. Such steps turned up with Be, Na, Mg, K, Ca, Cr, Mn, Fe, Co, Ni, Rb, Sr, Tc, Ru, Pd, In, Sn, Cs, Ba, Eu, Re, Os, Tl and Pb, though seldom with some of them. Smaller ones, of up to about 7 meV per atom, also turned up with some of the other elements, most often Mo and W.", "caveats": ["r²SCAN can make the volume of a compound of divalent Eu 5% too small. It also binds trivalent Eu too weakly, by about 0.6 eV for each Eu atom beyond its usual error, in our test against measurement.", "The ground state's runs didn't search the filling of the open d or f shell, so a state of lower energy, perhaps with a gap, may have been missed."]}, "notes": ["r²SCAN can make the volume of a compound of divalent Eu 5% too small. It also binds trivalent Eu too weakly, by about 0.6 eV for each Eu atom beyond its usual error, in our test against measurement.", "The dispersion term of r²SCAN+D4 can change abruptly with an atom's number of neighbours. As we scaled measured crystals' cells, this put steps of up to 4 meV per atom in the energies of some with Eu. We didn't check this crystal or its elements' references for such a step. One could make its cell and energy wrong."], "values": {"volume_Å3_per_atom": 22.27, "density_g_per_cm3": 6.22, "formation_energy_eV_per_atom": -2.23, "band_gap_eV": 0.0, "magnetic_order": "ferromagnetic", "net_spin_moment_μB_per_formula_unit": 19.0, "largest_atomic_spin_moment_μB": 6.47}, "structure": {"cell": {"a": 8.544}, "sites": [["Eu", "12a", 0.375, 0, 0.25], ["S", "16c", 0.0727, 0.0727, 0.0727]], "relaxed_in": "r²SCAN+D4", "starting_structure": "a measured one from the Crystallography Open Database", "before_relaxation": {"space_group": "I-43d", "cell": {"a": 8.527}, "sites": [["Eu", "12a", 0.375, 0, 0.25], ["S", "16c", 0.0721, 0.0721, 0.0721]]}}, "measured": ["Measured at an unlisted temperature: a = 8.527 Å (Palazzi and Jaulmes, Materials Research Bulletin 13, 1153, 1978; COD 1525042). The relaxed volume is 0.6% larger. In the measured cell, the relaxed fractional coordinates put every atom within 0.01 Å of its measured place."], "notes_on_the_results": {"notes": ["Relaxed Eu₃S₄: space group I-43d, 14 atoms in the primitive cell, 22.27 Å³ per atom, 6.22 g/cm³", "Neighbours: Eu has 8 S (4 at 2.86 and 4 at 3.06 Å). S has 6 Eu (3 at 2.86 and 3 at 3.06 Å). The shortest Eu–Eu distance is 4.00 Å.", "Formation energy: −2.230 eV per atom, from distorted bcc Eu (space group Cmme, antiferromagnetic in r²SCAN+D4) and orthorhombic S₈ (space group Fddd).", "Magnetism: ferromagnetic, with a net moment of 19.00 μB per formula unit (μ₀M = 1.420 T). The pairs that S bridges at over 140° are Eu–S–Eu at 5.85 Å (162°). The moments within atomic spheres, whose radii are about 0.4 of each atom's shortest bond and so grow with it, are Eu 6.47, S −0.18 μB.", "This is the lowest state found from 13 collinear starts. On the structure relaxed from parallel spins, rougher runs with fewer k-points give the states these energies in meV per Eu, by the share of Eu–Eu pairs that are opposed: parallel, 0; half at 4.00 Å, half at 4.78 Å and half at 5.85 Å, +26; half at 4.00 Å, all at 4.78 Å and half at 5.85 Å, +27; 2/3 at 4.00 Å, half at 4.78 Å and 1/3 at 5.85 Å, +28. With each relaxed and with the full k-points, the best other state lies 24 meV per Eu higher. The list leaves out further states, from +36 up.", "Band gap (r²SCAN+D4): none, as the valence and conduction bands overlap, by at least 0.14 eV. The density of states at the Fermi level, averaged over about 0.1 eV, is 1.48 per eV per atom. Its spin polarisation is 100%, in favour of the majority spin. It is a half-metal: the minority spin has a gap of 3.30 eV, with the Fermi level 0.55 eV above the gap's lower edge. But r²SCAN puts europium's filled 4f states too high, which often closes a gap, and makes what is said of the two spins unreliable. The electrons here nearly fill whole bands, so the real crystal may well be a semiconductor."], "on_the_method": {"caveats": ["The density of states at the Fermi level, averaged over about 0.1 eV, is 1.48 per eV per atom. Its spin polarisation is 100%, in favour of the majority spin. It is a half-metal: the minority spin has a gap of 3.30 eV, with the Fermi level 0.55 eV above the gap's lower edge. But r²SCAN puts europium's filled 4f states too high, which often closes a gap, and makes what is said of the two spins unreliable."]}}, "run_times": {"this_calculation": ["r²SCAN+D4 single point, 8 runs (14 atoms, spin-polarised): from 19 s (3×3×3 k-mesh) to 77 s (5×5×5 k-mesh, light settings) on 4 vCPUs (AMD EPYC), summing to 6.2 min.", "r²SCAN+D4 single point (14 atoms, 7×7×7 k-mesh, spin-polarised): 25 s on 16 vCPUs (AMD EPYC).", "r²SCAN+D4 relaxation (14 atoms, 5×5×5 k-mesh, spin-polarised, 4 steps): 46 s on 16 vCPUs (Intel Xeon).", "r²SCAN+D4 single point, 4 runs (spin-polarised): from 10 s (14 atoms, 5×5×5 k-mesh, light settings) to 59 s (28 atoms, 128 k-points) on 16 vCPUs (AMD EPYC), summing to 2.2 min.", "r²SCAN+D4 single point, 6 runs (14 atoms, 32 k-points, spin-polarised, light settings): 14 to 25 s each on 4 vCPUs (AMD EPYC), summing to 1.9 min.", "r²SCAN+D4 relaxation (28 atoms, 128 k-points, spin-polarised, 4 steps): 1.9 min on 16 vCPUs (Intel Xeon).", "r²SCAN+D4 single point with band energies, 3 runs (14 atoms, 7×7×7 k-mesh, spin-polarised): from 26 s (bands at 2 k-points) to 57 s (bands at 47 k-points) on 16 vCPUs (AMD EPYC), summing to 2.1 min.", "Together these used 2.5 vCPU-hours."]}}